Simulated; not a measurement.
{"formula": "Ag3Ga5", "space_group": "Imm2", "property": "optical response and colour of a metal", "method": {"name": "r²SCAN", "program": "dft", "known_error": "In our tests on 21 metals, its reflectance near 633 nm missed the measured one by 4 percentage points in the median, but by 19 to 28 in copper, TiN and AuAl₂, and in an earlier test by 38 in VN."}, "notes": ["The spectrum is that of independent particles, without local fields or spin–orbit coupling. The free electrons' damping isn't calculated, but taken as 0.1 eV. The transitions between bands are smeared by 0.1 eV, and their lifetimes, which would smooth peaks and dips, are left out.", "A reflectance is a flat surface's at normal incidence, and the colour is that of its mirror reflection in daylight. They and ε are means over polarisations. The film is free-standing and has that mean ε, and the sunlight is AM1.5G. The sphere is far smaller than the wavelength, and a value for a range is a mean over photon energy.", "r²SCAN puts the filled d bands of Ag too high, so any transitions from them begin too low, in a true metal by some tenths of an eV.", "The lowest plasmon is taken as the first energy at which ε₁ rises through zero with an ε₂ under 2, or under 5 if that zero is sharp. The strongest peak of energy loss can lie far higher. Over 8 eV ε₁ often grazes zero, so the plasmon can be many eV wide, and another zero could have counted. Its energy hasn't been tested against measurement."], "structure": {"cell": {"a": 2.876, "b": 4.49, "c": 22.066}, "sites": [["Ag", "2a", 0, 0, 0], ["Ag", "2a", 0, 0, 0.2955], ["Ag", "2b", 0, 0.5, 0.384], ["Ga", "2a", 0, 0, 0.5388], ["Ga", "2a", 0, 0, 0.7675], ["Ga", "2b", 0, 0.5, 0.1618], ["Ga", "2b", 0, 0.5, 0.6191], ["Ga", "2b", 0, 0.5, 0.9182]], "relaxed_in": "r²SCAN", "starting_structure": "a calculated one from the Alexandria database"}, "values": {"unscreened_plasma_energy_of_free_electrons_eV": 6.92, "least_unscreened_plasma_energy_over_polarisations_eV": 5.86, "polarisation_of_plasmon_and_onset": "along a", "lowest_plasmon_eV": 12.5, "interband_onset_eV": null, "reflectance_percent": {"450 nm": 80, "550 nm": 82, "633 nm": 83, "650 nm": 82}, "permittivity_at_633_nm": {"ε1": -32, "ε2": 23}, "interband_ε2": {"0.5 eV": 199, "0.75 eV": 107, "1 eV": 60, "1.25 eV": 43, "1.5 eV": 35, "2 eV": 21, "3 eV": 9.1, "5 eV": 3.0}, "plasmonic_quality_−ε1/ε2_at_633_nm": 1.3, "colour_CIELAB": {"L*": 92, "a*": 0, "b*": 2, "C*": 2}, "sunlight_absorbed_by_an_opaque_piece_percent": 17, "daylight_through_a_10_nm_film_percent": 16, "width_of_hyperbolic_range_eV": 0.0, "absorption_of_a_small_sphere_in_water_um2_per_um3": {"400 to 700 nm": 7.5, "700 to 1350 nm": 1.7}, "mean_interband_ε2_from_800_to_2500_nm": 79}, "ground_state": {"method": "r²SCAN", "program": "dft", "energy_above_hull_meV_per_atom": 98, "magnetic_order": "none"}, "notes_on_the_results": {"notes": ["The free electrons' plasma energy is 6.92 eV (7.8 along a, 6.9 along b and 5.9 along c). The plasmon is given for light polarised along a, where the crystal conducts best. With the transitions between bands, the lowest plasmon lies at 12.50 eV, where that polarisation's ε₁ rises through zero and ε₂, with the free electrons' part, is 0.73.", "For light polarised along a, the ε₂ of the transitions between bands is already over 1 at 0.3 eV, the lowest energy that is looked at, so no onset is given. A clear window, in which it stays under 1 just above the plasmon, is looked for only where the plasmon lies under 5 eV.", "At 633 nm, by axis, ε is −38 + 14i along a, −27 + 25i along b and −30 + 31i along c. Depending on the polarisation, it reflects 90% along a, 79% along b and 79% along c, a contrast of 11 points.", "The absorption of a small sphere of it in water has no strong, clear peak between 0.5 and 5 eV, but rises to 152 μm² per μm³ by 5 eV. The sphere's plasmon needs ε₁ near −3.5 and a small ε₂."]}, "run_times": {"this_property": ["r²SCAN single point with independent-particle optics (8 atoms, 512 k-points, 106 bands, k·p interpolation between the k-points): 2.8 min on 4 vCPUs (Intel Xeon)."]}}